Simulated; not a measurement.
{"formula": "TiNiRhPd", "space_group": "Pmmm", "property": "magnetocrystalline anisotropy and orbital moments", "method": {"name": "r²SCAN with spin–orbit coupling, in the projected form, by second variation, summed by tetrahedra", "program": "dft", "known_error": "On 20 ferromagnetic metals in our tests, given their measured structures and orders, it had the measured easy direction for 16 and the anisotropy constant within a factor of two for 10, but another order can reverse its sign. r²SCAN has no unique form for spins that can tilt. On 60 random magnets with small cells, in the DFT code but with smearing, older PAW data and coarser k-meshes, the spin–orbit part in its multicollinear form, which we trust less, differed from the projected form's by a median of 21%, and had the other sign for 6. In the projected form, second variation came within 10% of self-consistent runs for 56 of the 58 of those that had both."}, "notes": ["The anisotropy is for 0 K, and includes the dipolar energy. We haven't tested the orbital moments against measurements.", "The remaining notes are on the crystal's structure and ground state.", "r²SCAN can give a metal moments that are too large, or that the real one lacks, and can choose the wrong order."], "structure": {"cell": {"a": 3.649, "b": 3.75, "c": 3.927}, "sites": [["Ti", "1a", 0, 0, 0], ["Ni", "1g", 0, 0.5, 0.5], ["Rh", "1f", 0.5, 0.5, 0], ["Pd", "1d", 0.5, 0, 0.5]], "relaxed_in": "r²SCAN", "starting_structure": "a calculated one from the Alexandria database"}, "values": {"anisotropy_constant_MJ_per_m3": 0.16, "anisotropy_energy_meV_per_magnetic_atom": 0.054, "easy_axis": "a", "hard_axis": "b", "direction_is_clear_of_the_k_point_error": true, "spin_magnetisation_T": 0.15, "orbital_moments_μB": {"spins along a": {"Ti": -0.004, "Ni": 0.036, "Rh": 0.018, "Pd": 0.01}, "spins along c": {"Ti": -0.004, "Ni": 0.04, "Rh": 0.017, "Pd": 0.01}}}, "ground_state": {"method": "r²SCAN", "program": "dft", "energy_above_hull_meV_per_atom": 26, "magnetic_order": "ferromagnetic"}, "notes_on_the_results": {"notes": ["Spin–orbit coupling is added to the collinear state by second variation. In r²SCAN the spin moments within atomic spheres are Ti −0.16, Ni 0.59, Rh 0.25, Pd 0.13 μB.", "The easiest direction is a. Spins along c cost 0.054 meV per magnetic atom more, and along b, the hardest, 0.067. The barrier between the first two is K = 0.161 MJ/m³, to within about 0.030 from the k-points and how they are summed.", "In meV per magnetic atom, the energy along c less that along a is made of +0.048 from spin–orbit coupling in second variation with smearing, +0.005 from removing the smearing and +0.001 from the dipolar fields between the atoms (without a sample's shape). Half the change in each element's spin–orbit energy is Ti −0.002, Ni +0.053, Rh +0.007, Pd −0.012. That splits what two elements cause together equally between them, and would add up to the first part if second order were exact.", "Orbital moments are means over a site's atoms, projected on orthogonalised (Löwdin) atomic orbitals, in second variation, and positive where parallel to the atom's spin.", "The anisotropy field 2|K|/M would be 2.75 T and the hardness 3.06, but no field, magnetic hardness or energy product is given as a value where μ₀M is under 0.2 T.", "The dipolar part is summed over the spin density of the run without spin–orbit coupling. It leaves out each atom's field on itself, taking an atom to be all the points that lie nearest to it.", "In its projected form, r²SCAN sees the spin density only along the direction that is being tested, so a tilt of the spins away from that direction has no exchange field.", "The finest k-mesh has 5,488 points. The directions' energies are summed on it by tetrahedra, which have no smearing but converge more slowly with the k-mesh. The density, the spin and orbital moments and the elements' shares have a Gaussian smearing of 0.1 eV. The PAW data and the cutoff, of 528 eV, are the defaults of the DFT code."]}, "run_times": {"this_property": ["r²SCAN single point (4 atoms, 686 k-points, spin-polarised): 16 s on 4 vCPUs (Intel Xeon).", "NumPy and SciPy, dipolar sum over the spin density: 2 s on 4 vCPUs (Intel Xeon).", "r²SCAN single point with force-theorem magnetic anisotropy, continued from the converged state (4 atoms, 686 k-points, 5,488-point k-mesh for the non-self-consistent bands, spin-polarised): 2.7 min on 4 vCPUs (Intel Xeon).", "Together these used 12 vCPU-minutes."]}}